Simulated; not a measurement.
{"formula": "Ag2ZnGa8", "space_group": "C2/m", "property": "plasma frequency and Fermi velocity", "method": {"name": "r²SCAN", "program": "The DFT code and BoltzTraP2 26.3.1", "known_error": "In our tests on 28 metals, its plasma frequencies missed the measured ones by 13% in the median and were mostly too high, most of all in the magnets Fe and FeSn, at 1.7 and 2.6 times the measured."}, "notes": ["BoltzTraP2 interpolated the bands from 6301 irreducible k-points. The sums over the Fermi surface are at 300 K, without spin–orbit coupling. The plasma frequency is Drude's, unscreened. All electrons are taken to have one mean free path λ, which isn't calculated. Correlations that make electrons heavier are left out."], "values": {"plasma_frequency_eV": 5.77, "rms_fermi_velocity_1e5_m_per_s": 9.09, "resistivity_times_mean_free_path_1e-16_ohm_m2": 14.3, "lowest_plasma_frequency_eV": 5.06, "highest_plasma_frequency_eV": 6.47, "resistivity_times_mean_free_path_along_best_axis_1e-16_ohm_m2": 11.5, "resistivity_times_mean_free_path_along_worst_axis_1e-16_ohm_m2": 17.5}, "structure": {"cell": {"a": 11.023, "b": 8.207, "c": 4.658, "beta": 101.6}, "sites": [["Ag", "4i", 0.1297, 0, 0.5613], ["Zn", "2a", 0, 0, 0], ["Ga", "4i", 0.2501, 0, 0.1243], ["Ga", "4i", 0.3751, 0, 0.686], ["Ga", "8j", 0.0646, 0.2885, 0.7833]], "relaxed_in": "r²SCAN", "starting_structure": "a calculated one from the Alexandria database"}, "ground_state": {"method": "r²SCAN", "program": "dft", "energy_above_hull_meV_per_atom": 102, "magnetic_order": "none"}, "notes_on_the_results": {"notes": ["The plasma frequency is 6.47 eV at 18° from the normal to the ab plane, 5.70 along b and 5.06 at 18° from a, with a root mean square of 5.77. On their own k-mesh, these sums have 0.29 states per eV and atom at the Fermi level.", "The resistivity times λ is 11.5 × 10⁻¹⁶ Ω m² at 21° from the normal to the ab plane, 15.1 along b and 17.5 along [10−1], with a harmonic mean of 14.3."]}, "run_times": {"this_property": ["r²SCAN single point with band energies, 13 runs (11 atoms, 243 k-points): from 17 s (bands at 280 k-points) to 2.4 min (bands at 1,575 k-points) on 16 vCPUs, summing to 7.9 min.", "BoltzTraP2, band interpolation and Boltzmann transport, 4 runs (11 atoms, 6 bands): from 12 s (109 irreducible k-points) to 46 s (2,114 irreducible k-points) on 4 vCPUs (AMD EPYC), summing to 1.7 min.", "BoltzTraP2, band interpolation and Boltzmann transport (11 atoms, 6 bands, 6,301 irreducible k-points): 1.8 min on 32 vCPUs (AMD EPYC).", "Together these used 3.2 vCPU-hours."]}}